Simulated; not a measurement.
{"formula": "K2Ru3O8", "space_group": "C2/m", "property": "effective masses", "method": {"name": "r²SCAN without spin–orbit coupling or phonons, as the bare bands' conductivity masses, averaged over each edge's carriers at 300 K", "program": "The DFT code and BoltzTraP2 26.3.1"}, "notes": ["A carrier's mass is the harmonic mean over directions.", "The distance to the next band is the least at one k-point, among the states within 0.1 eV of the edge.", "The moments are held in their order, which a real crystal may have lost at 300 K. Another order, even of nearly the same energy, can halve or double a heavy mass.", "Values are capped at 50 mₑ. A heavier mass is only rough, and the interpolation's noise can make it far too light.", "The remaining notes are on the crystal's structure and ground state.", "r²SCAN can choose the wrong magnetic order, or give one to a crystal that really has none."], "caution": "Some of these results are doubtful; see the notes after them.", "structure": {"cell": {"a": 12.583, "b": 6.249, "c": 5.175, "beta": 108.93}, "sites": [["K", "4i", 0.2726, 0, 0.8302], ["Ru", "2a", 0, 0, 0], ["Ru", "4h", 0, 0.2641, 0.5], ["O", "4i", 0.0804, 0, 0.3966], ["O", "4i", 0.4047, 0, 0.5203], ["O", "8j", 0.0837, 0.2167, 0.8799]], "relaxed_in": "r²SCAN", "starting_structure": "a calculated one from the Alexandria database"}, "values": {"electron_mass_mₑ": 6.4, "electron_masses_by_direction_mₑ": {"along c": 2.9, "along b": 8.1, "normal to the bc plane": "over 50"}, "electron_density_of_states_mass_mₑ": 9.1, "effective_density_of_conduction_states_at_300_K_per_cm3": 6.8e+20, "distance_to_the_next_conduction_band_of_its_spin_eV": 0.01, "hole_mass_mₑ": 5.6, "hole_masses_by_direction_mₑ": {"along b": 2.2, "along c": 15, "normal to the bc plane": "over 50"}, "hole_density_of_states_mass_mₑ": 9.6, "effective_density_of_valence_states_at_300_K_per_cm3": 7.4e+20, "distance_to_the_next_valence_band_of_its_spin_eV": 0.09}, "ground_state": {"method": "r²SCAN", "program": "dft", "energy_above_hull_meV_per_atom": 52, "magnetic_order": "antiferromagnetic"}, "notes_on_the_results": {"notes": ["Electrons: 2.93 mₑ along c, 8.09 along b and 200 normal to the bc plane, with a harmonic mean of 6.39. Their density-of-states mass, with all bands and valleys, is 9.06 mₑ. At the edge's own wavevector, the next band of its spin lies 0.04 eV higher. Among the states within 0.1 eV of the edge, that vertical distance falls to about 0.01 eV.", "Holes: 2.16 mₑ along b, 15.2 along c and 520 normal to the bc plane, with a harmonic mean of 5.65. Their density-of-states mass, with all bands and valleys, is 9.56 mₑ. At the edge's own wavevector, the next band of its spin lies 0.35 eV lower. Among the states within 0.1 eV of the edge, that vertical distance falls to about 0.09 eV.", "The gap of these bands, 0.24 eV, is well under HSE06's, 1.42, but HSE06 can overstate the gaps of such compounds, so either may be the nearer.", "The real crystal may be a metal, without these band edges.", "The magnetic cell is twice as large as the crystal's primitive cell. That folds the bands, so the next band can be the same one, brought from another wavevector.", "The remaining notes are on the crystal's structure and ground state.", "Without a U, the gap in r²SCAN of a compound with moments on an open d shell can be several times too narrow.", "The ground state leaves out spin–orbit coupling, which is strong on Ru, and can change or remove the moments, and with them the order and any gap."], "on_the_method": {"known_error": "We have no test on magnets or on bands as narrow as its electrons' and holes', whose masses depend strongly on the functional, and whose real carriers often hop as small polarons."}}, "run_times": {"this_property": ["r²SCAN single point with band energies, 6 runs (26 atoms, 105 k-points, spin-polarised): from 21 s (bands at 1 k-point) to 5.7 min (bands at 320 k-points) on 16 vCPUs (Intel Xeon), summing to 12 min.", "BoltzTraP2, band interpolation and Boltzmann transport (26 atoms, 12 bands, 603 irreducible k-points): 8 s on 4 vCPUs (Intel Xeon).", "Together these used 3.2 vCPU-hours."]}}